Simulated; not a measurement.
{"molecule": "Nb(NtBu)Cl3", "what": "The cross section and rate for the ionisation of (tert-butylimido)trichloroniobium by electrons, with its polarisability, in the gas", "formula": "C4H9Cl3NNb", "ligands": {"NtBu": "tert-butylimido"}, "about": "Each species is calculated as one molecule in vacuum, in its lowest form found. Molecules are chosen to fill series, and some have never been made.", "series": ["The ions of M(NtBu)Cl3, in the gas", "The ions of Nb(NtBu)X3, in the gas", "The ions of Nb(NtBu)Clₙ, in the gas"], "method": {"structure": "The lowest form found of the neutral, a singlet, from starts that the learned potential OrbMol-v2 proposed. It was relaxed in ωB97X-D3(BJ), in PySCF.", "cross_section": "The binary-encounter-Bethe (BEB) model of Kim and Rudd (Phys. Rev. A 50, 3954), a formula with no fitted constant, on the binding and kinetic energies of Hartree–Fock orbitals from PySCF 2.15.1. Those are in def2-TZVP. The level with the largest share (97%) of the orbital that ωB97X-D3(BJ)'s ion lacks is moved to ωB97M-V's vertical ionisation energy, as is any that lies above that, and the others keep Hartree–Fock's energies, which are often too deep. The rates depend strongly on those levels, so they're rougher than the peak. It's the total over all the ions that a collision gives, but leaves out excitation followed by autoionisation. Orbitals of like energies are listed together. Atoms beyond Ne have that basis uncontracted, and SBKJC core potentials, after Huo and Kim (Chem. Phys. Lett. 319, 576). Ionisation from those cores is left out.", "on_G₀W₀'s_levels": "The same sum, on ωB97X-D3(BJ)'s orbitals in that basis, with their binding energies from PySCF's G₀W₀ (density-fitted, by analytic continuation), and with no level moved. Each estimates a band of the photoelectron spectrum, without spin–orbit coupling, though beyond about 20 eV a real band often breaks up into satellites. Levels that DFT puts deeper than 40 eV only keep DFT's energies, and are marked so. A level's make-up is Löwdin's, in the free atoms' orbitals.", "dipole_and_polarisability": "ωB97M-V without its VV10 term, in PySCF, with all electrons in x2c-TZVPPall and diffuse functions. The polarisability is the electronic part alone, from the dipole in small static fields."}, "checks_against_measurements": ["On 1 measured peak cross section of a transition metal's compound, BEB on Hartree–Fock's levels is off by 0.30 Å² (2.0%), but that is too few to judge. BEB on G₀W₀'s levels is off by 9.7%.", "The rates, and the cross sections away from the peak, aren't checked.", "On 23 measured first photoelectron bands of transition metals' compounds (mostly closed shells), G₀W₀ is off by a mean of 0.25 eV (2.6%) and at most 0.7 eV, which passes the limit of 5% that was set beforehand. Their deeper levels aren't checked.", "On 16 measured polarisabilities (of hydrides, halides, three metallocenes and OsO4), ωB97M-V is off by a mean of 0.31 Å³ (3.6%), which passes the limit of 6% that was set beforehand, as do its trends. It had no case like this one, so this counts as unchecked."], "vertical_ionisation_energy_eV": {"ωB97M-V": 9.92, "PBE0-D3(BJ)": 9.65, "r²SCAN-D4": 9.43, "B2GP-PLYP-D3(BJ)": 10.12}, "Hartree–Fock_orbitals_[binding_eV,kinetic_eV,electrons]": [[11.1, 38.9, 4, "moved to the ionisation energy"], [12.5, 23.6, 2], [13.1, 24.0, 6], [13.5, 28.4, 4], [14.0, 27.8, 4], [14.3, 34.4, 2], [14.5, 28.1, 8], [15.4, 27.1, 4], [17.1, 27.5, 4], [17.6, 33.5, 2], [20.5, 43.1, 2], [25.9, 34.8, 4], [27.3, 48.1, 2], [29.4, 15.9, 6], [32.2, 43.6, 2], [49.1, 45.1, 6], [78.5, 31.0, 2], [306.1, 435.9, 8], [424.3, 602.0, 2]], "BEB_cross_section_Å²": {"10 eV": 0.0185, "12 eV": 0.507, "15 eV": 2.35, "20 eV": 8.11, "30 eV": 16.2, "50 eV": 23.1, "70 eV": 24.6, "100 eV": 24.0, "200 eV": 19.1, "500 eV": 11.2, "1000 eV": 6.76}, "its_peak": {"eV": 75, "Å²": 24.6}, "BEB_rate_coefficient_for_Maxwellian_electrons_m³_per_s": {"kT = 2 eV": {"value": 3.9e-16, "with_the_methods'_highest_and_lowest_ionisation_energies": [3.6e-16, 4.7e-16]}, "kT = 3 eV": {"value": 3.7e-15, "with_the_methods'_highest_and_lowest_ionisation_energies": [3.6e-15, 4.1e-15]}, "kT = 5 eV": {"value": 2.8e-14, "with_the_methods'_highest_and_lowest_ionisation_energies": [2.7e-14, 2.9e-14]}, "kT = 10 eV": {"value": 1.6e-13, "with_the_methods'_highest_and_lowest_ionisation_energies": [1.6e-13, 1.6e-13]}}, "on_G₀W₀'s_levels": {"G₀W₀_levels_[binding_eV,kinetic_eV,electrons,make-up]": [[10.3, 39.7, 4, "38% N 2p, 34% Cl 3p"], [11.6, 24.0, 2, "100% Cl 3p"], [12.1, 24.6, 6, "88% Cl 3p"], [12.6, 30.2, 4, "46% C 2p, 31% Cl 3p"], [12.9, 27.8, 4, "43% Cl 3p"], [13.2, 35.2, 2, "33% C 2p, 23% Cl 3p"], [13.3, 28.3, 6, "67% Cl 3p"], [13.6, 29.2, 2, "57% C 2p, 41% H 1s"], [14.4, 27.8, 4, "52% C 2p, 30% H 1s"], [15.7, 28.3, 4, "62% C 2p, 22% H 1s"], [16.0, 34.7, 2, "49% C 2p"], [18.2, 44.1, 2, "26% C 2p, 21% C 2s"], [22.8, 35.7, 4, "47% C 2s, 32% H 1s"], [23.4, 48.6, 2, "31% N 2s, 26% C 2s"], [24.4, 16.0, 6, "91% Cl 3s"], [27.3, 43.8, 2, "44% C 2s, 24% N 2s"], [43.6, 44.9, 6, "96% Nb 4p", "DFT's"], [68.8, 31.1, 2, "96% Nb 4s", "DFT's"], [280.2, 435.5, 8, "99% C 1s", "DFT's"], [392.9, 601.3, 2, "100% N 1s", "DFT's"]], "BEB_cross_section_Å²": {"12 eV": 0.432, "15 eV": 3.62, "20 eV": 10.3, "30 eV": 19.5, "50 eV": 26.6, "70 eV": 28.0, "100 eV": 27.1, "200 eV": 21.2, "500 eV": 12.3, "1000 eV": 7.44}, "its_peak": {"eV": 72, "Å²": 28.0}, "BEB_rate_coefficient_for_Maxwellian_electrons_m³_per_s": {"kT = 2 eV": 5e-16, "kT = 3 eV": 4.8e-15, "kT = 5 eV": 3.5e-14, "kT = 10 eV": 1.9e-13}, "agreement": "Its first level, at 10.26 eV, is 3% above ωB97M-V's vertical ionisation energy without its spin–orbit shift. Its peak is 14% above that on Hartree–Fock's levels, and its rate at kT = 3 eV is 30% above theirs."}, "in_ωB97M-V": {"dipole_moment_D": 3.02, "mean_polarisability_Å³": 21.3}, "atoms_in_ωB97X-D3(BJ)_Å": "Nb 0.000 0.000 0.000; C 0.771 3.824 -0.209; C -0.452 3.044 -0.708; C -1.731 3.513 -0.004; C -0.590 3.152 -2.232; N -0.250 1.646 -0.380; H 0.656 4.895 -0.440; H 0.884 3.710 0.879; H 1.688 3.457 -0.694; H -2.596 2.922 -0.340; H -1.921 4.574 -0.231; H -1.636 3.399 1.087; H 0.317 2.777 -2.730; H -1.449 2.561 -2.585; H -0.743 4.202 -2.525; Cl 0.033 -1.108 -2.005; Cl -1.765 -0.620 1.323; Cl 2.010 -0.091 1.097", "run_times": ["ωB97X-D3(BJ) relaxations of a neutral species, with its vibrations, and its single points in four functionals and with spin–orbit coupling, and its ions at that structure, its Hartree–Fock orbitals and its dipole in small fields, in PySCF (18 atoms): 2,633 s on 8 vCPUs (AMD EPYC).", "ωB97X-D3(BJ) single points of a neutral and its cation, with the neutral's Hartree–Fock orbitals and G0W0 levels, in PySCF (18 atoms): 391 s on 8 vCPUs (AMD EPYC)."]}